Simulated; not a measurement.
{"formula": "Ba2B10O17", "space_group": "P-1", "property": "relaxed structure and ground state", "method": {"name": "r²SCAN+D3", "program": "dft", "in_general": "The crystal is relaxed with density functional theory in a plane-wave PAW code, using r²SCAN+D3, with spin. That is r²SCAN, a meta-GGA functional, with the D3(BJ) correction for dispersion forces. DFT starts from a learned potential's guess (PET-MAD or PET-OMat) where that lies near the starting structure, and from the starting structure too where the guess goes far. A few collinear magnetic orders are tried wherever a moment survives, and the relaxation keeps the starting symmetry unless such an order lowers it. All this is at 0 K, for perfectly ordered crystals, without zero-point energy, spin–orbit coupling or a Hubbard U. D3 adds an attraction between pairs of atoms, whose strength goes by their elements and their numbers of neighbours. It is used with Becke–Johnson damping and without its three-body term. D4 has one, but its pair terms differ too, since they depend on charges and have other fitted numbers. In the binding between layers, chains or molecules, that difference outweighed the triples in about half of 38 crystals that we compared. For some elements the pairs' strength can change abruptly with the number of neighbours, which put steps of up to 75 meV per atom in the energies of their measured crystals as we scaled the cells. Such steps turned up with Cr, Mn, Fe, Co, Ni, Ge, Mo, Tc, Ru, Pd, In, Sn, W, Re, Tl and Pb, though seldom with some of them."}, "values": {"volume_Å3_per_atom": 10.57, "density_g_per_cm3": 3.55, "formation_energy_eV_per_atom": -2.787, "band_gap_eV": 6.57, "least_direct_gap_eV": 6.63, "magnetic_order": "none"}, "structure": {"cell": {"a": 6.705, "b": 9.817, "c": 9.968, "alpha": 77.09, "beta": 83.46, "gamma": 73.69}, "sites": [["Ba", "2i", 0.227, 0.4758, 0.1987], ["Ba", "2i", 0.2538, 0.0195, 0.2777], ["B", "2i", 0.0194, 0.7691, 0.4724], ["B", "2i", 0.1442, 0.2534, 0.9841], ["B", "2i", 0.2015, 0.7038, 0.8821], ["B", "2i", 0.2367, 0.5055, 0.5267], ["B", "2i", 0.2436, 0.1105, 0.6998], ["B", "2i", 0.2549, 0.9955, 0.9559], ["B", "2i", 0.2792, 0.804, 0.6297], ["B", "2i", 0.3025, 0.3882, 0.7794], ["B", "2i", 0.3522, 0.2443, 0.4746], ["B", "2i", 0.4829, 0.7336, 0.019], ["O", "2i", 0.0478, 0.1334, 0.6621], ["O", "2i", 0.0434, 0.6539, 0.957], ["O", "2i", 0.1195, 0.1052, 0.0101], ["O", "2i", 0.1216, 0.6245, 0.444], ["O", "2i", 0.1547, 0.3175, 0.8363], ["O", "2i", 0.1594, 0.7852, 0.7525], ["O", "2i", 0.1593, 0.2303, 0.4296], ["O", "2i", 0.1776, 0.8296, 0.5125], ["O", "2i", 0.2471, 0.4983, 0.6656], ["O", "2i", 0.3224, 0.253, 0.0527], ["O", "2i", 0.3192, 0.0147, 0.8189], ["O", "2i", 0.3396, 0.8705, 0.0447], ["O", "2i", 0.3467, 0.3965, 0.4629], ["O", "2i", 0.3922, 0.163, 0.6153], ["O", "2i", 0.3912, 0.6621, 0.936], ["O", "2i", 0.4813, 0.8074, 0.6281], ["O", "2i", 0.4818, 0.3648, 0.8418]], "relaxed_in": "r²SCAN+D3", "starting_structure": "a measured one from the Crystallography Open Database", "before_relaxation": {"space_group": "P-1", "cell": {"a": 6.713, "b": 9.87, "c": 10, "alpha": 76.86, "beta": 83.2, "gamma": 73.33}, "sites": [["Ba", "2i", 0.2269, 0.4766, 0.2026], ["Ba", "2i", 0.2517, 0.0198, 0.2783], ["B", "2i", 0.0182, 0.7677, 0.4733], ["B", "2i", 0.1418, 0.2532, 0.9828], ["B", "2i", 0.2059, 0.7041, 0.8825], ["B", "2i", 0.2378, 0.5043, 0.5288], ["B", "2i", 0.2439, 0.1106, 0.6989], ["B", "2i", 0.2587, 0.995, 0.9553], ["B", "2i", 0.2772, 0.8027, 0.6299], ["B", "2i", 0.3035, 0.3872, 0.7813], ["B", "2i", 0.3543, 0.2433, 0.4757], ["B", "2i", 0.487, 0.7331, 0.0173], ["O", "2i", 0.0475, 0.135, 0.6623], ["O", "2i", 0.0517, 0.6559, 0.9628], ["O", "2i", 0.123, 0.1037, 0.0101], ["O", "2i", 0.1233, 0.6236, 0.4456], ["O", "2i", 0.1565, 0.3162, 0.8349], ["O", "2i", 0.157, 0.7825, 0.7529], ["O", "2i", 0.1627, 0.2303, 0.429], ["O", "2i", 0.1735, 0.8308, 0.5133], ["O", "2i", 0.248, 0.4976, 0.6664], ["O", "2i", 0.3154, 0.2558, 0.0539], ["O", "2i", 0.3202, 0.0135, 0.8183], ["O", "2i", 0.3457, 0.8702, 0.0435], ["O", "2i", 0.3471, 0.3961, 0.4653], ["O", "2i", 0.3942, 0.1611, 0.6153], ["O", "2i", 0.3974, 0.6653, 0.9311], ["O", "2i", 0.4782, 0.8061, 0.6269], ["O", "2i", 0.4793, 0.3664, 0.8446]]}}, "measured": ["Measured at an unlisted temperature: a = 6.713 Å, b = 9.870 Å, c = 10.000 Å, α = 76.86°, β = 83.20° and γ = 73.33° (Liu et al., Dalton Transactions, 2014; COD 7031260). The relaxed volume is 0.7% smaller. In the measured cell, the relaxed fractional coordinates put every atom within 0.10 Å of its measured place."], "notes_on_the_results": {"notes": ["Relaxed Ba₂B₁₀O₁₇: space group P-1, 58 atoms in the primitive cell, 10.57 Å³ per atom, 3.55 g/cm³", "Neighbours: Ba1 has 12 O at 2.72 to 3.27 Å. Ba2 has 10 O at 2.70 to 3.12 Å [1 more O at 3.54 Å]. B1, B2, B9 and B10 have 4 O at 1.44 to 1.50 Å. B3, B4, B5, B6, B7 and B8 have 3 O at 1.35 to 1.39 Å. O1, O3, O4, O5, O6, O8, O11, O12, O13 and O17 have 2 B at 1.35 to 1.50 Å (120 to 136° apart) and 1 Ba at 2.72 to 3.04 Å. O2 has 2 B at 1.37 and 1.48 Å (124° apart) and 2 Ba at 2.82 and 3.18 Å. O7, O10 and O15 have 2 B at 1.36 to 1.47 Å (119 to 130° apart) and 2 Ba at 2.72 to 3.12 Å. O9 has 2 B at 1.38 Å (135° apart) and 1 Ba at 3.27 Å. O14 has 2 B at 1.37 and 1.46 Å (122° apart) and 1 Ba at 2.70 Å. O16 has 2 B at 1.36 and 1.48 Å (125° apart) and 2 Ba at 3.12 and 3.18 Å. The shortest Ba–B distance is 3.18 Å.", "Formation energy: −2.787 eV per atom, from bcc Ba (space group Im-3m), α-rhombohedral B (space group R-3m) and O₂ molecules.", "Magnetism: no moments survive from a start with parallel spins.", "Band gap (r²SCAN+D3): 6.57 eV, indirect, from the zone-boundary point k = (0.5, 0, 0) to the zone-boundary point k = (0, 0, 0.5). The least direct gap is 6.63 eV, at the zone-boundary point k = (0.5, 0, 0). Here k is in the reciprocal axes of the conventional cell."]}, "run_times": {"this_calculation": ["The learned potential PET-MAD, first guess at the structure, which DFT may not use (58 atoms): 33 s on 4 vCPUs (AMD EPYC).", "r²SCAN+D3 single point, 2 runs (58 atoms): 16 s (18 k-points, spin-polarised) and 25 s (72 k-points) on 16 vCPUs (AMD EPYC).", "r²SCAN+D3 relaxation (58 atoms, 18 k-points, 7 steps): 18 s on 16 vCPUs (AMD EPYC).", "r²SCAN+D3 single point with band energies, 3 runs (58 atoms, 18 k-points): from 13 s (bands at 15 k-points) to 32 s (bands at 78 k-points) on 16 vCPUs (AMD EPYC), summing to 61 s.", "s-dftd3, D3 dispersion energies at several volumes (58 atoms): 1 s on 4 vCPUs (Intel Xeon).", "Together these used 34 vCPU-minutes."]}}